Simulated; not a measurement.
{"material": "amorphous N₃₆C₃₅Si₂₉ at 2.783 g/cm³", "nominal_atomic_percent": {"C": 35.0, "N": 36.0, "Si": 29.0}, "how_its_cells_were_made": "Learned potentials (NEPs) cooled 6 melts of about 100 atoms (starting temperature 4000 to 4600 K) at 8.8 to 10 K/ps, at the stated density. Of several coolings of each, the amorphous one of lowest energy was annealed by the learned potential PET-MAD. The amorphous ones were 6 from NEP89. VASP, in r²SCAN+rVV10 without spin, then relaxed each glass's atoms at 0 K. Springs hindered gas molecules from forming while it was hot. The density is an input. So fast a quench leaves far more dangling bonds than a real film has, and the composition may really crystallise or unmix.", "cell": "Number 2 of 6. One cell's values scatter about the glass's.", "atoms_in_the_cell": {"C": 35, "N": 36, "Si": 29}, "structure": {"method": "A learned potential's quench, last relaxed in r²SCAN+rVV10 by our DFT code.", "cubic_cell_side_angstrom": 10.124, "positions_angstrom": {"C": [[5.9, 1.98, 6.73], [5.61, 7.59, 6.26], [9.65, 2.41, 7.28], [8.36, 0.37, 5.2], [8.79, 4.43, 3.34], [6.91, 2.98, 3.34], [1.22, 5.21, 2.41], [7.28, 0.79, 4.3], [0.11, 1.11, 3.93], [7.99, 0.36, 6.55], [6.72, 5.49, 3.89], [0.8, 2.08, 6.62], [4.34, 7.69, 6.84], [9.36, 5.64, 3.84], [0.88, 3.7, 2.57], [8.72, 6.23, 4.9], [9.68, 0.07, 4.68], [4.51, 2.03, 6.77], [6.72, 0.85, 8.77], [9.66, 3.4, 3.07], [6.65, 9.79, 6.76], [6.26, 8.83, 5.77], [7.85, 1.9, 3.54], [9.26, 2.11, 3.46], [6.76, 6.65, 6.29], [7.44, 4.25, 3.48], [7.01, 2.05, 7.8], [5.97, 6.4, 1.59], [6.36, 6.1, 2.79], [5.51, 2.77, 3.66], [0.33, 6.17, 3.1], [7.3, 6.07, 5.14], [8.42, 1.58, 7.25], [6.14, 9.86, 8.12], [4.48, 3.57, 3.21]], "N": [[9.4, 7.33, 5.48], [9.03, 7.31, 8.17], [0.76, 7.24, 0.33], [8.04, 8.45, 3.27], [1.48, 0.87, 6.69], [0.51, 7.5, 3.08], [9.99, 9.6, 1.58], [1.45, 8.16, 7.05], [2.28, 6.09, 5.35], [9.17, 1.88, 0.32], [1.45, 3.16, 5.79], [4.0, 1.29, 5.6], [5.26, 4.39, 8.41], [1.52, 1.25, 3.93], [6.33, 6.73, 8.97], [0.2, 9.57, 9.07], [0.55, 4.32, 9.81], [6.55, 3.0, 0.31], [2.99, 4.63, 7.67], [3.64, 6.68, 2.97], [8.14, 8.11, 0.45], [1.52, 1.52, 0.37], [3.34, 3.91, 4.0], [7.12, 0.3, 1.49], [5.18, 9.18, 3.06], [4.41, 4.03, 1.9], [0.38, 5.37, 7.17], [3.75, 2.59, 9.53], [3.99, 7.28, 8.16], [2.8, 8.94, 4.69], [5.26, 8.7, 0.32], [2.64, 9.02, 1.83], [8.08, 4.72, 8.39], [3.1, 9.89, 8.88], [4.43, 1.14, 1.17], [3.24, 5.75, 0.15]], "Si": [[4.23, 5.79, 1.56], [9.57, 8.01, 9.59], [7.58, 6.38, 7.99], [0.08, 7.07, 6.97], [1.89, 2.94, 4.06], [6.64, 9.16, 3.99], [2.51, 0.46, 5.22], [2.69, 5.56, 3.77], [0.52, 2.92, 0.7], [8.32, 9.18, 1.74], [5.65, 1.55, 4.99], [3.13, 1.08, 10.08], [1.14, 8.37, 1.66], [1.82, 4.79, 6.48], [4.07, 5.66, 8.69], [6.54, 7.5, 0.25], [6.77, 3.7, 8.82], [1.56, 9.63, 8.0], [4.88, 2.78, 0.71], [5.42, 9.92, 1.5], [0.14, 0.53, 0.26], [4.61, 8.85, 8.85], [1.48, 5.66, 0.46], [3.98, 3.28, 8.01], [3.55, 8.48, 3.11], [7.44, 1.51, 0.29], [9.55, 8.42, 4.19], [2.73, 7.74, 5.93], [9.71, 4.22, 8.2]]}}, "density": {"method": "It's an input.", "g_per_cm3": 2.78}, "pressure": {"method": "The static pressure at that density, in r²SCAN+rVV10 by our DFT code.", "known_error": "It was within 1.5 GPa of VASP's in 19 films. It depends on the quench, and isn't a prediction of a deposited film's stress.", "gpa": -2.9}, "thermal_conductivity": {"method": "Calculated by the harmonic theory of Allen and Feldman, in r²SCAN+rVV10 without spin, by our plane-wave PAW DFT code. That relaxed the cell's atoms again at its volume, to 0.003 eV/Å, and found its force constants by perturbation theory, at 500 eV and the k-point (¼, ¼, ¼). They were interpolated to 4×4×4 wavevectors. The long-ranged forces of the Born charges are left out in this cell, and the levels there are smeared by 0.05 eV. A mode's diffusivity sums its couplings to the others by the heat flux, and we gave that sum's delta function a Gaussian's standard deviation of 2.1 meV, which is four spacings of the lower half of the modes. The modes have Bose–Einstein statistics, and the structure is frozen at every temperature. Anharmonicity, the long free paths of sound waves, any electrons' heat and a film's interfaces are left out.", "known_error": "It failed its check, and can read far too low. For 17 films of silicon nitride, silicon and carbon at room temperature, it gave a median 0.7 of the measured value, and 0.4 to 1.0 for eight in ten. It told them apart no better than one constant does. Hydrogenated silicon came out at a third of the measured value, and a bulk diamond-like carbon at under a tenth. Three carbon films read 0.8 to 1.5 at room temperature, and 0.4 to 0.9 at 100 K.", "cautions": ["Some of these results are doubtful; see the notes after them."], "at_300_k_w_per_m_k": 1.37, "along_x_y_and_z_at_300_k_w_per_m_k": [1.52, 1.4, 1.2], "by_temperature_w_per_m_k": {"100 K": 0.488, "150 K": 0.807, "200 K": 1.05, "250 K": 1.24, "300 K": 1.37, "400 K": 1.55, "500 K": 1.65, "600 K": 1.72}, "notes_on_the_results": {"cautions": ["In this cell, halving or doubling the Gaussian changes the value at 100 K by 19%.", "Its response to a field was very uneven, or off by over 10% by the program's estimate, so it was run again without the field."]}}, "run_times": ["r²SCAN+rVV10 relaxation, perturbation theory with a field and Allen–Feldman sums in our DFT code (100 atoms): 592 s on 16 vCPUs (AMD EPYC).", "r²SCAN+rVV10 relaxation, perturbation theory and Allen–Feldman sums in our DFT code (100 atoms): 442 s on 16 vCPUs (AMD EPYC)."]}